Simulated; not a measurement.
{"formula": "CdCoPu2O8", "space_group": "Cmmm", "property": "electric field gradients and quadrupole couplings", "method": {"name": "r²SCAN+U (U = 2.3 eV on Co and 1 eV on Pu)", "program": "dft", "known_error": "In our tests on 74 crystals, none a known magnet or with a U, 83 quadrupole couplings lay typically 10% from the measured ones, but small ones can be far off, and in four salts with nearly degenerate d orbitals Fe's Mössbauer splittings were mostly 1.6 to 3 times too large."}, "notes": ["The gradients are for atoms at rest. Vzz is the tensor's principal value of largest size. A coupling is the size of eQVzz/h, for the isotope's tabulated quadrupole moment Q (Stone, IAEA, INDC(NDS)-0833, 2021). A site's number counts its element's sites in the structure's order.", "Spin–orbit coupling is left out, which can move the gradients at and beside Pu. In our tests it moved some heavy elements' by next to nothing, and Bi's in Bi₂Se₃ by over half.", "The gradients are those of the magnetic state, whose order, uneven filling of the orbitals or slight distortion can give a site a gradient or an asymmetry that the structure's symmetry forbids. Where it makes a site's atoms differ, the largest is given. An NQR line leaves out the hyperfine field of that order, which would split it.", "The remaining notes are on the crystal's structure and ground state.", "In our tests on oxides, the gap in r²SCAN with a U missed measured ones by 0.5 eV on average, and was about as often too wide as too narrow.", "r²SCAN+U can choose the wrong magnetic order, or give one to a crystal that really has none."], "caution": "The crystal's structure or ground state is in some doubt; see the notes after the results.", "values": {"sites": {"Cd": {"Vzz_1e21_V_per_m2": -14.8, "asymmetry": 0.46}, "Co": {"Vzz_1e21_V_per_m2": -7.99, "asymmetry": 0.64, "Vzz_axis": "along c", "isotope": "59Co", "quadrupole_coupling_size_MHz": 81.2, "highest_NQR_line_MHz": 16.6}, "Pu": {"Vzz_1e21_V_per_m2": null}, "O1": {"Vzz_1e21_V_per_m2": -5.37, "asymmetry": 0.33, "isotope": "17O", "quadrupole_coupling_size_MHz": 3.32, "highest_NQR_line_MHz": 0.977}, "O2": {"Vzz_1e21_V_per_m2": -5.49, "asymmetry": 0.37, "isotope": "17O", "quadrupole_coupling_size_MHz": 3.4, "highest_NQR_line_MHz": 0.995}, "O3": {"Vzz_1e21_V_per_m2": 5.39, "asymmetry": 0.46, "isotope": "17O", "quadrupole_coupling_size_MHz": 3.34, "highest_NQR_line_MHz": 0.965}}}, "structure": {"cell": {"a": 6.612, "b": 6.753, "c": 6.998}, "sites": [["Cd", "2a", 0, 0, 0], ["Co", "2d", 0, 0, 0.5], ["Pu", "4l", 0, 0.5, 0.2552], ["O", "4i", 0, 0.3156, 0], ["O", "4j", 0, 0.3005, 0.5], ["O", "8o", 0.2126, 0, 0.2658]], "relaxed_in": "r²SCAN+U (U = 2.3 eV on Co and 1 eV on Pu)", "starting_structure": "a calculated one from the Alexandria database"}, "ground_state": {"method": "r²SCAN+U", "program": "dft", "energy_above_hull_meV_per_atom": 127, "magnetic_order": "antiferromagnetic"}, "notes_on_the_results": {"notes": ["In 10²¹ V/m², Vzz comes out as −85.2 (asymmetry 0.28) at Pu. That isn't given as a value, since the f shell may be partly filled, and this calculation can't be relied on for which of its orbitals are filled.", "By Löwdin's projections, Co's d orbitals hold 7.18 electrons, and dxy + dx²−y² − (dxz + dyz)/2 − dz² is −0.39, with z along the axis of Vzz. These counts move charge from anions to cations, so they compare only between sites with like neighbours, and to about 0.03 electron. A positive imbalance makes Vzz more positive, but uneven p orbitals, which aren't counted, often outweigh it.", "The remaining notes are on the crystal's structure and ground state.", "The ground state's moments on plutonium are the spins alone, without the orbital moments that spin–orbit coupling brings. The real moments on plutonium, and their order, may be quite different, or they may vanish.", "An order of the f orbitals strains the crystal by up to 0.8% and shifts atoms by up to 0.06 Å, which is averaged out in the structure that is given.", "The electrons with a U may settle in several states, and this is the lowest that a search found in this cell."]}, "run_times": {"this_property": ["r²SCAN+U single point with electric field gradients (24 atoms, 128 k-points, spin-polarised): 56 s on 16 vCPUs (Intel Xeon).", "r²SCAN+U single point (24 atoms, 128 k-points, spin-polarised): 98 s on 16 vCPUs (Intel Xeon).", "Together these used 41 vCPU-minutes."]}}